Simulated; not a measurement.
{"formula": "CaVOS2", "space_group": "C2/m", "property": "band gap", "method": {"name": "HSE06, without phonons or spin–orbit coupling", "program": "dft", "known_error": "In our tests HSE06 left no gap in two magnets that are measured to have one of about 1 eV or more."}, "notes": ["The calculation keeps the crystal's symmetry, so it could miss a gap that needs orbitals or charges to order, or atoms to pair.", "The remaining notes are on the crystal's structure and ground state.", "Without a U, r²SCAN can turn an insulating sulfide or selenide with moments into a metal, as r²SCAN did GaV₄S₈ in our tests, though most such metals had no gap in HSE06 either.", "r²SCAN can give a metal moments that are too large, or that the real one lacks, and can choose the wrong order."], "caution": "The crystal's structure or ground state is in some doubt; see the notes after the results.", "structure": {"cell": {"a": 11.329, "b": 3.529, "c": 8.105, "beta": 90.72}, "sites": [["Ca", "4i", 0.2368, 0, 0.3032], ["V", "2a", 0, 0, 0], ["V", "2d", 0, 0.5, 0.5], ["O", "4i", 0.3477, 0, 0.5571], ["S", "4i", 0.0488, 0, 0.7055], ["S", "4i", 0.3617, 0, 0.9603]], "relaxed_in": "r²SCAN", "starting_structure": "a calculated one, made by putting other elements into a structure from the Materials Project or the Crystallography Open Database and relaxing it with the learned potential PET-OMat"}, "values": {"band_gap_eV": 0.0}, "ground_state": {"method": "r²SCAN", "program": "dft", "energy_above_hull_meV_per_atom": 79, "band_gap_eV": 0.0, "magnetic_order": "ferromagnetic"}, "notes_on_the_results": {"notes": ["The valence and conduction bands overlap, by at least 0.18 eV.", "It isn't counted as a half-metal in HSE06: the minority spin has a gap of 0.90 eV, but the Fermi level lies at or beyond its lower edge.", "The remaining notes are on the crystal's structure and ground state.", "A distortion to a lower symmetry strains the crystal by up to 0.5% and shifts atoms by up to 0.03 Å, which is averaged out in the structure that is given."]}, "run_times": {"this_property": ["HSE06 single point with band energies, with its SCF unconverged (10 atoms, 120 k-points, bands at 10 k-points, spin-polarised): 65 s on 16 vCPUs (AMD EPYC).", "HSE06 single point with band energies, 2 runs (10 atoms, 120 k-points, bands at 10 k-points, spin-polarised): 17 to 24 min each on 16 vCPUs (AMD EPYC).", "PBEsol+U single point, 6 runs (10 atoms, 16 k-points, spin-polarised): 5 to 10 s each on 4 vCPUs, summing to 46 s.", "PBEsol+U search for the lowest filling of the orbitals (10 atoms, 16 k-points, spin-polarised, light settings): 1.9 min on 4 vCPUs (Intel Xeon Platinum 8259CL).", "Together these used 11 vCPU-hours."]}}